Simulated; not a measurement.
{"formula": "InPS4", "space_group": "I-4", "property": "relaxed structure and ground state", "method": {"name": "BEEF-vdW", "program": "VASP 6.6.1", "in_general": "The crystal is relaxed with density functional theory in VASP, a plane-wave PAW code, using BEEF-vdW, a nonlocal van der Waals functional that was trained on molecules, solids and surfaces, with spin. DFT starts from a learned potential's guess (PET-MAD or PET-OMat) where that lies near the starting structure, and from the starting structure too where the guess goes far. A few collinear magnetic orders are tried wherever a moment survives, and the relaxation keeps the starting symmetry unless such an order lowers it. All this is at 0 K, for perfectly ordered crystals, without zero-point energy, spin–orbit coupling or a Hubbard U. VASP gives the energies, forces and stresses, and our own optimiser moves the atoms and the cell, with the stress corrected for the finite cutoff."}, "structure": {"cell": {"a": 5.856, "c": 9.226}, "sites": [["In", "2a", 0, 0, 0], ["P", "2c", 0, 0.5, 0.25], ["S", "8g", 0.1959, 0.2737, 0.3673]], "relaxed_in": "BEEF-vdW", "starting_structure": "a measured one from the Crystallography Open Database", "before_relaxation": {"space_group": "I-4", "cell": {"a": 5.623, "c": 9.058}, "sites": [["In", "2a", 0, 0, 0], ["P", "2c", 0, 0.5, 0.25], ["S", "8g", 0.1943, 0.2611, 0.3698]]}}, "values": {"volume_Å3_per_atom": 26.36, "density_g_per_cm3": 2.88, "formation_energy_eV_per_atom": -0.387, "band_gap_eV": 2.39, "least_direct_gap_eV": 2.47, "magnetic_order": "none"}, "measured": ["Measured at an unlisted temperature: a = 5.623 Å and c = 9.058 Å (Diehl and Carpentier, Acta Crystallographica B 34, 1097, 1978; COD 2106498). The relaxed volume is 10.5% larger. In the measured cell, the relaxed fractional coordinates put every atom within 0.08 Å of its measured place."], "notes_on_the_results": {"notes": ["Relaxed InPS₄: space group I-4, 6 atoms in the primitive cell, 26.36 Å³ per atom, 2.88 g/cm³", "Neighbours: In has 4 S at 2.53 Å [InS₄ tetrahedron, angles 103 to 122°]. P has 4 S at 2.06 Å. S has 1 P at 2.06 Å and 1 In at 2.53 Å (P–S–In 108°).", "Formation energy: −0.387 eV per atom, from tetragonal In (space group I4/mmm), black P (space group Cmce; measured enthalpies start from red P or else from white P, which lies higher) and orthorhombic S₈ (space group Fddd).", "Magnetism: no moments survive from a start with parallel spins.", "Band gap (BEEF-vdW): 2.39 eV, indirect, from the zone-boundary point k = (0.5, 0.5, 0) to Γ. The least direct gap is 2.47 eV, at the zone-boundary point k = (0.5, 0.5, 0). Here k is in the reciprocal axes of the conventional cell."]}, "run_times": {"this_calculation": ["VASP, BEEF-vdW single point, 2 runs (6 atoms): 35 s (5×5×5 k-mesh) and 65 s (32 k-points, spin-polarised, light settings) on 16 vCPUs (AMD EPYC).", "The learned potential PET-OMat, finite-difference Hessian to precondition DFT's relaxation (6 atoms): 10 s on 4 vCPUs (Intel Xeon).", "VASP, BEEF-vdW relaxation (6 atoms, 32 k-points, 3 steps): 60 s on 16 vCPUs (Intel Xeon).", "VASP, BEEF-vdW single point with band energies (6 atoms, 4×4×4 k-mesh, bands at 80 k-points): 41 s on 16 vCPUs (Intel Xeon).", "Together these used 54 vCPU-minutes."]}}